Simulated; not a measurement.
{"formula": "TaVRh2", "space_group": "P4/mmm", "property": "Bader charges", "method": {"name": "r²SCAN, with Bader's analysis of the density", "program": "our DFT code", "known_error": "In our tests on over 100 crystals, our DFT code's and VASP's mean charges of an element differed by 0.01 e in the median, and by about 0.3 e at most, in perchlorates, where our DFT code's match a calculation with all the electrons."}, "notes": ["A Bader charge is not an oxidation state: in a salt it's usually smaller, and in an alloy it also counts how the atoms share the space.", "Our own script averages the atoms' charges, and gives any maximum of the density on a bond between two like atoms of a non-metal or metalloid to those atoms.", "Electrons between the atoms, as in an electride, count as an atom's unless the density has a maximum there.", "The values leave out spin–orbit coupling.", "The remaining notes are on the crystal's structure and ground state.", "A non-collinear magnetic order, of which none was calculated, may be lower.", "r²SCAN can give a metal moments that are too large, or that the real one lacks, and can choose the wrong order."], "caution": "The crystal's structure or ground state is in some doubt; see the notes after the results.", "structure": {"cell": {"a": 2.824, "c": 7.314}, "sites": [["Ta", "1a", 0, 0, 0], ["V", "1b", 0, 0, 0.5], ["Rh", "2h", 0.5, 0.5, 0.2715]], "relaxed_in": "r²SCAN", "starting_structure": "a calculated one from the Alexandria database"}, "values": {"mean_charges_e": {"Ta": 1.04, "V": 1.12, "Rh": -1.08}, "mean_basin_volumes_Å3": {"Ta": 14.0, "V": 9.5, "Rh": 17.4}}, "ground_state": {"method": "r²SCAN", "program": "our DFT code", "energy_above_hull_meV_per_atom": 58, "magnetic_order": "antiferromagnetic"}, "notes_on_the_results": {"notes": ["The remaining notes are on the crystal's structure and ground state.", "In its magnetic order, a distortion shifts atoms by up to 0.05 Å, which is averaged out in the structure that is given."]}, "run_times": {"this_property": ["Our DFT code, r²SCAN single point with Bader charges (16 atoms, 864 k-points, spin-polarised): 41 s on 16 vCPUs (AMD EPYC)."]}}